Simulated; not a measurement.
{"formula": "LaIn3", "space_group": "Pm-3m", "property": "the elastic constants, and the bulk, shear and Young's moduli, in HSE06", "method": {"name": "small strains in HSE06, starting from the crystal as relaxed in HSE06", "program": "dft", "run_in": "HSE06", "as_run": ["The DFT code strained the relaxed crystal in HSE06. Its stresses are corrected for a coarse k-mesh by runs of r²SCAN. r²SCAN has next to no gap there, so a second coarse mesh checks that correction."], "in_general": "The crystal is relaxed in HSE06, with D3 dispersion if its ground state is in HSE06+D3 or has layers, chains or molecules, and strained slightly along each independent direction, in its magnetic order. Each cell's atoms are relaxed on a coarse k-mesh, and r²SCAN's change of stress on a fine one corrects for that, except in magnetic, correlated or nearly gapless insulators. The moduli are Hill's means at 0 K. The DFT code relaxes the crystal and each strained cell's atoms, and gives the stresses. Our own scripts combine them and fit the constants.", "caveats": ["Those differ slightly, which adds to the error of any difference between the runs, and can by itself fail a check."]}, "structure": {"cell": {"a": 4.767}, "sites": [["La", "1a", 0, 0, 0], ["In", "3c", 0, 0.5, 0.5]], "relaxed_in": "HSE06", "starting_structure": "a calculated one from the Materials Project"}, "values": {"bulk_modulus_in_HSE06_in_GPa": 54, "shear_modulus_in_HSE06_in_GPa": 30, "Young's_modulus_in_HSE06_in_GPa": 77}, "notes_on_the_results": {"notes": ["The DFT code strained the relaxed crystal in HSE06. Its stresses are corrected for a coarse k-mesh by runs of r²SCAN. r²SCAN has next to no gap there, so a second coarse mesh checks that correction.", "Elastic constants in GPa (atoms relaxed under strains of about 2%): C₁₁ = 91.3, C₁₂ = 35.3, C₄₄ = 32.0.", "A polycrystal, by Hill's mean: bulk modulus 54.0 GPa, shear modulus 30.4 GPa, Young's modulus 76.7 GPa, Poisson's ratio 0.26.", "With 500 k-points on the coarse mesh in place of 256, the bulk and shear moduli are 53.4 and 29.6 GPa, and single strains' stiffnesses move by up to 3%.", "Held at HSE06's lattice and not its own, and with its atoms relaxed, r²SCAN gives a bulk modulus of 55.0 GPa and a shear modulus of 29.4 GPa."], "on_the_method": {"caveats": ["With 500 k-points on the coarse mesh in place of 256, the bulk and shear moduli are 53.4 and 29.6 GPa, and single strains' stiffnesses move by up to 3%."]}}, "run_times": {"this_calculation": ["r²SCAN relaxation in a fixed cell for the elastic constants, 3 runs (4 atoms, 16×16×16 k-mesh, 1 step): 8 to 22 s each on 16 vCPUs (Intel Xeon), summing to 52 s.", "HSE06 relaxation in a fixed cell for the elastic constants, 2 runs (4 atoms, 256 k-points, 1 step): 31 to 45 s each on 16 vCPUs.", "r²SCAN single point for the elastic constants, 4 runs (4 atoms): from 11 s (256 k-points) to 13 s (500 k-points) on 4 vCPUs (Intel Xeon), summing to 47 s.", "r²SCAN single point for the elastic constants, 2 runs (4 atoms, 16×16×16 k-mesh): 12 to 17 s each on 16 vCPUs.", "HSE06 single point for the elastic constants, 2 runs (4 atoms, 500 k-points): 85 s to 2.9 min each on 16 vCPUs.", "Together these used 1.9 vCPU-hours."]}}